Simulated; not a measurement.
{"formula": "CsNiPaTe3", "space_group": "P2_1/m", "property": "magnetic ordering temperature, exchange couplings and magnons", "method": {"name": "r²SCAN linear response, with a classical Monte Carlo", "program": "The DFT code and UppASD 6.0.2"}, "notes": ["The spins are turned slightly, with all the electrons free to relax, and the energy is mapped on E = −Σ J e·e over pairs of unit vectors, so a positive J favours parallel spins.", "The response is on a k-mesh of 270 points, with 132 empty bands and a smearing of 0.1 eV.", "The Curie–Weiss temperature is much rougher than an ordering temperature, and can have the wrong sign where couplings compete.", "The remaining notes are on the crystal's structure and ground state.", "Few compounds of Pa have been made, so a missing competing phase is likelier than usual.", "DFT can miss strong correlation in the 5f bands of protactinium, so the real states at the Fermi level may be quite different."], "caution": "Some of these results are doubtful; see the notes after them.", "structure": {"cell": {"a": 10.223, "b": 4.161, "c": 10.674, "beta": 115.02}, "sites": [["Cs", "2e", 0.2362, 0.25, 0.2741], ["Ni", "2e", 0.113, 0.25, 0.6486], ["Pa", "2e", 0.7037, 0.25, 0.1656], ["Te", "2e", 0.1044, 0.25, 0.8809], ["Te", "2e", 0.5258, 0.25, 0.8436], ["Te", "2e", 0.8333, 0.25, 0.4679]], "relaxed_in": "r²SCAN+rVV10", "starting_structure": "a calculated one from the Alexandria database"}, "values": {"curie_temperature_K": null}, "ground_state": {"method": "r²SCAN+rVV10", "program": "dft", "energy_above_hull_meV_per_atom": 47, "magnetic_order": "ferrimagnetic", "kind_of_order_is_decided_in_this_method": false}, "notes_on_the_results": {"notes": ["Because of the f moments of Pa, none of the figures below is given as a value.", "In this calculation it is a metal. Its spins are Pa 0.27 μB, within atomic spheres. The moment on Ni (0.19 μB) counts as induced, and not as a spin. Spin–orbit coupling is left out, and the functional describes the f moments of Pa badly, so what follows may be far from the truth.", "The chief couplings in meV, each with the first atom's number of such neighbours: Pa–Pa +3.72 (2 at 4.16 Å), +1.39 (2 at 4.66 Å), −0.66 (2 at 7.44 Å), +0.39 (2 at 7.51 Å), +0.28 (2 at 8.32 Å), +0.02 (2 at 8.46 Å).", "All of one atom's couplings add up to: Pa +10.4 meV. The model fades them out between 7 and 14 Å, and each sum is of the faded ones, though the chief couplings are given whole.", "Cooled in UppASD, the model ends in another collinear order, 1.1 meV per spin below this order. That gain is 17.4% of the cooled state's energy. In that state the Pa–Pa pairs at 7.44 Å that are parallel in this order have a mean cosine of −1.00, and the Pa–Pa pairs at 9.49 Å that are parallel in this order have a mean cosine of −1.00.", "In a classical Monte Carlo (UppASD) the cooled state orders at 23 K, against 49 K in mean field. That state isn't the collinear order that was calculated. Couplings from small turns may not hold so far from the calculated order, so they suggest only that turning some spins would lower it. In one direction its order has next to no stiffness, since its layers or chains are hardly coupled or since couplings cancel, and a lone layer or chain of such spins never quite orders. So the Monte Carlo's figure is only an estimate: the temperature at which the order spreads across the finite sample that was simulated, or across one of its layers. Whether and where the real crystal orders would depend on its anisotropy and on quantum fluctuations, which are left out. The Curie–Weiss temperature is +40 K.", "The remaining notes are on the crystal's structure and ground state.", "DFT often gives a metal weak moments that the real one lacks, so this one's may not be real.", "Spin–orbit coupling takes the ground state's density of states at the Fermi level from 0.34 to 0.51 per eV per atom. So large a change may come from a sharp peak, and is then unreliable.", "Spin–orbit coupling takes the ground state's largest spin moment from 0.29 to 0.18 μB."]}, "run_times": {"this_property": ["r²SCAN single point (12 atoms, 40 k-points, spin-polarised, light settings): 21 s on 4 vCPUs (Intel Xeon).", "r²SCAN single point with exchange couplings (12 atoms, 270 k-points, spin-polarised): 37 min on 32 vCPUs (Intel Xeon).", "UppASD, classical Heisenberg Monte Carlo temperature scan with the model's ground state (2 spins and 62 couplings per cell, supercells of some thousands of spins): 33 s on 16 vCPUs (AMD EPYC).", "Together these used 20 vCPU-hours."]}}